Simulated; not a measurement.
{"formula": "Y3AuGa3Ge2", "space_group": "P-62m", "property": "orbital make-up of the electronic states", "method": {"name": "r²SCAN, with Löwdin's projections of the states", "program": "our DFT code", "known_error": "In our tests on 61 crystals, our DFT code and VASP agreed within 0.05 eV on a centre and 1 point on a share nine times in ten, but another choice of orbitals often changes a share by 10 to 60% of itself, and typically moves a centre by 0.1 eV, or by 0.3 for an early metal's d and 0.7 for a metal's p."}, "notes": ["Our DFT code projects the states on free atoms' orbitals, made orthogonal by Löwdin's method, and our own script averages over energy, so counts and shares are approximate.", "A shell's centre is the mean energy of the middle 80% of its filled states, over all its element's atoms, and its marks are the means around their 10% and 90% points. Its count includes its share of the bonds, so a formally empty shell has one too.", "Energies are from the Fermi level, and states are counted down to −12 eV, or −17 for Y 4d, Ga 4s, Ga 4p, Ge 4s and Ge 4p. A shell may have gaps between its marks, so its centre is a mean and needn't be a level. Weight in a distant band can pull a mark far out, and the centre too.", "Densities of states are of both spins, and are converged to about 5%, except beside narrow peaks and in dips. Those at the Fermi level are averaged over about 0.1 eV, so beside a steep edge they take in its tail.", "The rest of the states lies in shells that aren't named, such as most elements' outer s, or in no orbital, as between the atoms. Most metals' empty p shells aren't projected on, so their neighbours' counts and shares take in part of that weight.", "The d shell of Y is wide enough to take in part of the neighbours' states, so its weight in the filled states and at the Fermi level can be too high.", "These states are calculated without spin–orbit coupling, which would split Au 5d."], "values": {"filled_shells": {"Y 4d": {"electrons_per_atom": 2.1, "centre_eV": -2.85, "lower_mark_eV": -7.9, "upper_mark_eV": -0.3}, "Au 5d": {"electrons_per_atom": 9.5, "centre_eV": -5.89, "lower_mark_eV": -6.9, "upper_mark_eV": -4.5}, "Ga 4s": {"electrons_per_atom": 1.2, "centre_eV": -6.81, "lower_mark_eV": -10.2, "upper_mark_eV": -1.7}, "Ga 4p": {"electrons_per_atom": 2.2, "centre_eV": -3.8, "lower_mark_eV": -8.7, "upper_mark_eV": -1.0}, "Ge 4s": {"electrons_per_atom": 1.3, "centre_eV": -9.06, "lower_mark_eV": -10.5, "upper_mark_eV": -4.4}, "Ge 4p": {"electrons_per_atom": 2.9, "centre_eV": -3.16, "lower_mark_eV": -6.3, "upper_mark_eV": -1.5}}, "states_at_the_fermi_level_per_eV_per_atom": 0.47, "mean_states_per_eV_per_atom_in_ranges_from_the_fermi_level": {"−1.5 to 0 eV": 0.3, "−0.3 to 0 eV": 0.45, "0 to 0.3 eV": 0.36, "0 to 1.5 eV": 0.55}, "shares_at_the_fermi_level_percent": {"Y 4d": 48, "Ga 4p": 20, "Ge 4p": 13, "Ga 4s": 8, "Au 5d": 5, "Ge 4s": 2, "the rest": 5}, "states_at_the_fermi_level_per_eV_per_atom_of_its_element": {"Y 4d": 0.67, "Au 5d": 0.21, "Ga 4s": 0.11, "Ga 4p": 0.28, "Ge 4s": 0.041, "Ge 4p": 0.28}}, "structure": {"cell": {"a": 7.077, "c": 4.234}, "sites": [["Y", "3f", 0.4112, 0, 0], ["Au", "1a", 0, 0, 0], ["Ga", "3g", 0.7578, 0, 0.5], ["Ge", "2d", "1/3", "2/3", 0.5]], "relaxed_in": "r²SCAN", "starting_structure": "a calculated one from the Alexandria database"}, "ground_state": {"method": "r²SCAN", "program": "our DFT code", "energy_above_hull_meV_per_atom": 67, "magnetic_order": "none"}, "notes_on_the_results": {"notes": ["Within 1.5 eV of the Fermi level the density of states, per eV and atom and averaged over about 0.1 eV, is highest (0.84) at +1.15 eV. It stays above half of that from +0.38 to +1.38 eV. Within 1.5 eV of the Fermi level it is lowest (0.13) at −1.05 eV."]}, "run_times": {"this_property": ["Our DFT code, r²SCAN single point with density of states (9 atoms, 324 k-points, 1,936-point k-mesh for the density of states): 19 s on 16 vCPUs (AMD EPYC)."]}}